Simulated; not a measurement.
{"formula": "Li3LuAs2", "space_group": "P-3m1", "property": "band gap", "method": {"name": "HSE06, without phonons or spin–orbit coupling, but for the values that name the coupling", "program": "dft", "known_error": "In our tests on 27 semiconductors to which it gave under 1 eV, HSE06 missed the measured gap by 0.2 eV on average."}, "notes": ["In our tests on 16 gaps under 4 eV, HSE06 with the coupling was 0.2 eV narrower than measured on average, and it can be 1 eV narrower in an ionic crystal."], "values": {"band_gap_eV": 0.66, "gap_type": "indirect", "valence_top_at": "Γ", "conduction_bottom_at": "L", "least_direct_gap_eV": 1.96, "least_direct_gap_at": "L", "band_gap_with_spin_orbit_eV": 0.61}, "structure": {"cell": {"a": 4.176, "c": 6.671}, "sites": [["Li", "1a", 0, 0, 0], ["Li", "2d", "1/3", "2/3", 0.1497], ["Lu", "1b", 0, 0, 0.5], ["As", "2d", "1/3", "2/3", 0.7464]], "relaxed_in": "r²SCAN", "starting_structure": "a calculated one, made by putting other elements into a structure from the Materials Project or the Crystallography Open Database and relaxing it with the learned potential PET-OMat"}, "ground_state": {"method": "r²SCAN", "program": "dft", "energy_above_hull_meV_per_atom": 4, "band_gap_eV": 0.47, "magnetic_order": "none"}, "notes_on_the_results": {"notes": ["The gap with spin–orbit coupling is HSE06's, less the 0.05 eV that the coupling takes from the gap in r²SCAN on this structure."]}, "run_times": {"this_property": ["HSE06 single point with band energies (6 atoms, 196 k-points, bands at 3 k-points): 12 s on 16 vCPUs (AMD EPYC).", "r²SCAN+SOC single point with band energies (6 atoms, 196 k-points, with a search for the band edges over many further k-points): 4 s on 16 vCPUs (AMD EPYC).", "Together these used 4.3 vCPU-minutes.", "Of these, the runs added for a study of the band edges with spin–orbit coupling (methods run: r²SCAN+SOC) used 64 vCPU-seconds.", "A calculation may also rest on runs that weren't added for it."]}}